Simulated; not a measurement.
{"formula": "Mg11Ni4In9", "space_group": "Cmmm", "property": "Bader charges", "method": {"name": "r²SCAN, with Bader's analysis of the density", "program": "our DFT code", "known_error": "In our tests on over 100 crystals, our DFT code's and VASP's mean charges of an element differed by 0.01 e in the median, and by about 0.3 e at most, in perchlorates, where our DFT code's match a calculation with all the electrons."}, "notes": ["Sites are numbered by element in the order of the structure's list, and are given only where an element's atoms differ by 0.05 e or more.", "A Bader charge is not an oxidation state: in a salt it's usually smaller, and in an alloy it also counts how the atoms share the space.", "Our own script averages the atoms' charges, and gives any maximum of the density on a bond between two like atoms of a non-metal or metalloid to those atoms.", "Electrons between the atoms, as in an electride, count as an atom's unless the density has a maximum there."], "structure": {"cell": {"a": 12.674, "b": 18.848, "c": 4.023}, "sites": [["Mg", "2a", 0, 0, 0], ["Mg", "4g", 0.3112, 0, 0], ["Mg", "4i", 0, 0.1668, 0], ["Mg", "4i", 0, 0.3738, 0], ["Mg", "8p", 0.2437, 0.337, 0], ["Ni", "8q", 0.1454, 0.4038, 0.5], ["In", "2c", 0.5, 0, 0.5], ["In", "8q", 0.1185, 0.2619, 0.5], ["In", "8q", 0.1431, 0.0794, 0.5]], "relaxed_in": "r²SCAN", "starting_structure": "a calculated one from the Alexandria database"}, "values": {"mean_charges_e": {"Mg": 1.49, "Ni": -1.67, "In": -1.08}, "charges_of_unlike_sites_e": {"Mg1": 1.45, "Mg2": 1.52, "Mg3": 1.42, "Mg4": 1.52, "Mg5": 1.51, "In1": -0.58, "In2": -1.11, "In3": -1.17}, "mean_basin_volumes_Å3": {"Mg": 7.2, "Ni": 25.5, "In": 33.2}}, "ground_state": {"method": "r²SCAN", "program": "our DFT code", "energy_above_hull_meV_per_atom": 40, "magnetic_order": "none"}, "run_times": {"this_property": ["Our DFT code, r²SCAN single point with Bader charges (24 atoms, 180 k-points): 20 s on 16 vCPUs (AMD EPYC)."]}}